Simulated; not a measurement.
{"formula": "RuGa3", "space_group": "P4_2/mnm", "property": "point defect", "of": {"defect": "C on Ga's site", "site": ["Ga", "4c", 0, 0.5, 0]}, "method": {"name": "DD-RSH-CAM supercell at one k-point, with the atoms held where r²SCAN left them after a search in PBEsol, and corrected for its size", "program": "VASP 6.6.1, with our DFT code for the band gap and the permittivities, and pydefect 0.10.1 for the correction", "known_error": "Seventeen donors' levels were 0.19 eV from measured ones on average, but the six deeper than 0.1 eV were 0.4 off and the worst 1.7."}, "notes": ["Charges from +1 to −1 were calculated, in a supercell of 64 atoms whose images lie 11.3 Å apart. There, at one mean-value k-point, away from Γ, VASP relaxed eleven defect structures with PBEsol, and then, with r²SCAN, the best at each charge that the defect held. A relaxation stops, often at its first step in the second functional, once it is predicted to gain under 4 meV more in the first or 8 meV in the second, and that gain is counted. One that runs out of steps may have up to 50 meV left. The size correction (after Kumagai and Oba) uses a static permittivity of 31 to 40 by axis. Of two sites it is on the one that is lowest at a charge of +1, by 0.99 eV in PBEsol. Its other charges were started only there, and on another site its levels may differ.", "Only the nearest neighbours are listed, so longer bonds may be left out.", "A shallow level's depth isn't the hybrid's own, since the model takes its mass and permittivity from the study in r²SCAN.", "The remaining notes are on the crystal's structure and ground state.", "In an intermetallic compound, boride, carbide or silicide of a transition metal, the gap in r²SCAN can be too wide as well as too narrow."], "caution": "Some of these results are doubtful; see the notes after them.", "values": {"host_band_gap_eV": 0.58, "stable_charges": [1, 0], "further_charges_may_be_stable": true, "transition_levels": [{"charges": "+1/0", "above_valence_band_eV": 0.58, "below_conduction_band_eV": 0.0, "kind": "shallow donor"}]}, "structure": {"cell": {"a": 6.461, "c": 6.727}, "sites": [["Ru", "4f", 0.1598, 0.1598, 0], ["Ga", "4c", 0, 0.5, 0], ["Ga", "8j", 0.3455, 0.3455, 0.2655]], "relaxed_in": "r²SCAN", "starting_structure": "a measured one from the Crystallography Open Database"}, "ground_state": {"method": "r²SCAN", "program": "our DFT code", "energy_above_hull_meV_per_atom": 0, "magnetic_order": "none"}, "notes_on_the_results": {"notes": ["VASP then ran DD-RSH-CAM on two of the defect's structures and on the perfect cell, with the atoms held. Those are the states that were stable in r²SCAN or might become so, and the hybrid hasn't tested any other charge. The valence-band top is the perfect cell's highest level, moved by r²SCAN's step from its k-point to the true top, and the gap of 0.6 eV is DD-RSH-CAM's by our DFT code. DD-RSH-CAM's share of exact exchange falls from 100% at short range to 6% at long range, which is the inverse of the crystal's electronic permittivity, and is half way between at 0.4 Å. Where a band edge is made of d levels whose shell isn't full, DD-RSH-CAM's gap can be far too wide: by 1 to 3 eV in the monoxides from MnO to NiO (Liu et al., 2020, J. Phys.: Condens. Matter 32, 015502). In our tests it is 0.7 eV too wide in TiO₂, whose shell is empty, and in LiCoO₂, whose cobalt has no moment, it is 6.5 eV where HSE06 gives 4.2.", "As the Fermi level rises through the gap, the defect's charge goes from +1 to 0. (+1/0) is shallow: no deeper state of its electron was found, and a hydrogen-like model with a calculated band mass of 0.71 free-electron masses binds it by under 0.01 eV. No negative state was found to be stable in the gap.", "Counting from the valence-band top, the study from r²SCAN's energies, in HSE06's gap of 0.8 eV, has (+1/0) shallow, under 0.01 eV from the conduction-band bottom by a hydrogen-like model.", "At a charge of +1, it has 2 Ru at 1.93 Å and 4 Ga at 2.90 Å, where Ga had 2 Ru at 2.43 Å and 4 Ga at 2.91 Å.", "In DD-RSH-CAM some of the charge is in a band at a charge of 0, so that state is left out.", "This method can miss carriers that trap themselves on low-spin Co in its oxides, so it may miss one on Ru here, and a shallow level may in truth be deep. At a charge of −1 the extra electrons spread widely from each of the search's usual starting structures that settled in PBEsol, whose conduction band lies too low. A DX centre isn't ruled out.", "These further numbers aren't settled. A state at a charge of 0 isn't counted, since some of the charge is in a band. If it is counted, then by DD-RSH-CAM's own states, at +1 and 0, (+1/0) lies 0.11 eV inside the conduction band. The energy of so spread an electron depends on the cell. At its one k-point, the perfect crystal's lowest empty level lies 0.39 eV above the conduction-band bottom, and the electron gains up to 0.10 eV by exchange with itself."]}, "run_times": {"this_property": ["Our DFT code, r²SCAN DFPT permittivity and Born charges with their ground state (16 atoms, 5×5×5 k-mesh, further k-points of its own for the field's response): 34 s on 16 vCPUs (AMD EPYC).", "Our DFT code, RPA@r²SCAN dielectric matrix at one q-point with its ground state (16 atoms, 2 k-points, 1,171 empty bands, 150 eV screening cutoff): 58 s on 16 vCPUs (Intel Xeon).", "Our DFT code, DD-RSH-CAM single point (16 atoms, 54 k-points): 1.8 min on 16 vCPUs (AMD EPYC).", "Our DFT code, DD-RSH-CAM's screened stand-in single point with band energies (16 atoms, 54 k-points, bands at 5 k-points): 4.8 min on 16 vCPUs (Intel Xeon).", "Our DFT code, r²SCAN single point (16 atoms, 36 k-points): 17 s on 4 vCPUs (Intel Xeon).", "Our DFT code, HSE06 single point with band energies (16 atoms, 54 k-points, bands at 5 k-points): 3.5 min on 16 vCPUs (Intel Xeon).", "Our DFT code, r²SCAN single point with band energies (16 atoms, 5×5×5 k-mesh, bands at 4 k-points): 21 s on 4 vCPUs (Intel Xeon Platinum 8259CL).", "Our DFT code, r²SCAN DFPT Γ-point phonons, permittivity and Born charges with their ground state (16 atoms, 5×5×5 k-mesh, further k-points of its own for the field's response): 2.9 min on 16 vCPUs (AMD EPYC).", "pydefect, finite-size charge corrections, 11 runs: 2 to 3 s each on 4 vCPUs, summing to 30 s.", "Its runs, timed or not, include those on the perfect crystal, and the semilocal search for the defect's structures."]}}